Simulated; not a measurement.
{"property": "adsorption energy", "adsorbate": "BF3", "adsorbate_name": "boron trifluoride", "adsorbate_formula": "BF3", "surface": "α-cristobalite SiO₂(101) with 4.9 single silanols per nm²", "series": ["Adsorption of compounds of B on α-cristobalite SiO₂(101) with 4.9 single silanols per nm², changing the ligands", "Adsorption of the compounds MF3 on α-cristobalite SiO₂(101) with 4.9 single silanols per nm², changing the central atom M", "Adsorption of BF3 on hydroxylated crystalline oxides, changing the oxide", "Adsorption of BF3 on hydroxylated SiO₂, changing its form and face", "Adsorption of BF3 on the metals, nitrides and oxides that meet in selective deposition, changing the surface", "Adsorption of BF3 on α-cristobalite SiO₂(101), changing how the surface is ended"], "definition": "The energy of the slab with one adsorbate, less those of the relaxed clean slab and the free adsorbate, so that a negative one means binding. It has no zero-point, thermal or spin–orbit term.", "method": "Plane-wave PAW DFT, with a dipole correction and Gaussian smearing of 0.01 eV, extrapolated to none. r²SCAN+rVV10 relaxed the slabs at a cutoff of 570 eV with the Γ point. rev-vdW-DF2, RPBE-D3, HSE06-D3 and ωB97M-V are self-consistent single points on those structures, at 510 eV (570 for ωB97M-V). D3 is the dftd3 library's, with zero damping for RPBE and Becke–Johnson damping for HSE06. The free adsorbate is in a box, at Γ. The DFT code's cutoffs are the middle of a smooth edge, and its single points have its search for lower electronic states. The slab's runs have no spin, and that with the adsorbate was tested for a magnetic state.", "slab": "The slab was cut from the bulk crystal, with two sheets of tetrahedra. Its lowest layers are held at the bulk's places, and their cut bonds are capped with H. Its top was annealed with the learned potential PET-MAD-S 1.6, and r²SCAN+rVV10 then chose among several forms. Its cell has 64 O, 32 Si and 16 H, and one adsorbate on one side, which is 0.61 per nm².", "search": "The learned potential PET-MAD with D3 and another learned potential proposed poses from 208 starts and 48 further moves. DFT took a few steps in 10 trials, and went on to relax 5. The search was for the whole molecule, and didn't look for its reactions, whose products may lie much lower. Starts were put in contact, so a barrier may lie between the gas and a structure here.", "known_errors": "Against 14 measured energies of small molecules on hydroxylated silica, r²SCAN+rVV10 failed our check. It missed them by 0.51 eV on average (95% of their mean), mostly binding too strongly, and changes between like cases by 0.30 eV (326%). The other methods' errors in the energies were 83% in rev-vdW-DF2, 78% in RPBE-D3, 101% in HSE06-D3 and 93% in ωB97M-V. All but one of those cases set a powder against the best site of a small patch of glass, which has deep hollows and strained Si. They leave out additions across a Si–O bond, by a rule made after the first results. On quartz, the one crystal, r²SCAN+rVV10's error was 5%. None of those adsorbates had B or F. In 76 adsorptions of molecules on silicon and, less often, its oxide and nitride, mostly weak ones, the mean differences from our values corrected to CCSD(T) were 8% (0.05 eV) for r²SCAN+rVV10, 10% for rev-vdW-DF2, 12% for ωB97M-V, 15% for RPBE-D3 and 17% for HSE06-D3. In 70 random cases, two searches that were at least as thorough as this one differed by over 0.05 eV in five (by up to 1.2 eV, or about 50%), and in a sixth only one of them found a minimum with the molecule whole. So a lower structure is missed in a few per cent or more. In 25 cases, 1.3 to 2 times the area moved the energy by 0.02 eV on average (1%), and 0.19 at most. In 27 cases on nine crystalline faces, a slab half as thick again moved it by 0.01 eV on average (1%) and 0.08 at most, but on rutile TiO₂(110) the thickness moved it by up to 0.3 eV (12%).", "adsorption_energy_eV": {"r²SCAN+rVV10": -0.71, "rev-vdW-DF2": -0.56, "RPBE-D3": -0.37, "HSE06-D3": -0.63, "ωB97M-V": -0.65}, "agreement": "The 5 functionals agree on the sign. They span 0.34 eV, or 48% of r²SCAN+rVV10's value.", "log10_of_the_desorption_rate_per_s": {"about": "Only an estimate, which takes the binding energy for the barrier. Its prefactor of 1e16 per second is assumed, and could be off by two or three powers of ten. Each 0.1 eV of error in the energy is about another, and r²SCAN+rVV10 mostly binds too strongly, so the true rate is probably higher, and may lie outside the range. A reaction may come first.", "150 °C": {"r²SCAN+rVV10": 8, "range_over_the_functionals": [8, 12]}, "300 °C": {"r²SCAN+rVV10": 10, "range_over_the_functionals": [10, 13]}}, "in_r²SCAN+rVV10": {"geometry": {"about": "A bond here is a distance within 0.4 Å of the sum of two covalent radii, or 0.3 Å with H.", "binding": "Its B is bonded to 1 O of the surface. It accepts 1 hydrogen bond.", "bonds_to_the_surface": {"adsorbate B (which had bonds to 3 F) to surface O (which had bonds to 1 H and 1 Si)": {"ang": [1.66], "bond_index_ICOBI": [0.51]}}, "hydrogen_bonds_ang": [{"surface O–H···F": 1.78}], "height_of_its_lowest_F_over_the_outermost_O_ang": 1.02, "its_most_changed_bonds_free_and_adsorbed_ang": {"B–F": [[1.311, 1.379], [1.311, 1.366], [1.311, 1.34]]}, "angles_free_and_adsorbed_deg": {"at its bonded B": [[120.0, 120.0, 120.0], [113.5, 114.3, 115.9]]}, "largest_move_in_the_slab_but_for_H_ang": {"O": 0.28}, "shortest_distance_to_its_periodic_images_ang": 10.79}, "parts_of_the_energy_eV": {"straining_the_slab": 0.27, "straining_the_adsorbate": 0.92, "joining_the_two_in_those_shapes": -1.9}, "rVV10's_term_within_the_whole_eV": -0.14, "bader_charges_e": {"net_on_the_adsorbate's_atoms": -0.06, "at_its_closest_bonds_before_and_after": {"adsorbate B (which had bonds to 3 F)": [2.51, 2.51], "surface O (which had bonds to 1 H and 1 Si)": [-1.45, -1.48]}}, "dipole_of_the_free_adsorbate_debye": 0.0, "shift_of_the_vacuum_level_on_adsorption_eV": 0.42, "vibrations": {"about": "Harmonic and unscaled. The slab is fixed but for atoms bonded to the adsorbate (unless 6.5 or more times as heavy as their partner), so some modes are partly the slab's. The zero-point change is with all of it fixed. The adsorbed list has only modes with over 12% of their kinetic energy on the adsorbate. Modes against the surface are rough, and those under 100 cm⁻¹ aren't listed.", "free_per_cm": [1465, 1461, 886, 684, 477, 476], "adsorbed_per_cm": [1293, 1195, 872, 697, 625, 495, 481, 353, 262, 185, 147, 105], "change_of_zero_point_energy_on_adsorption_eV": 0.03}, "other_relaxed_structures": [{"binding": "Its B is bonded to 1 O of the surface. It accepts 1 hydrogen bond.", "closest_bonds": ["adsorbate B (which had bonds to 3 F) to surface O (which had bonds to 1 H and 1 Si), 1.65 Å"], "energy_from_the_same_zero_eV": -0.68}], "structure": {"about": "In Å, from the slab's nearest atom, with z along the outward normal.", "cell_ang": [[12.857, 0.0, 0.0], [-2.052, 12.692, 0.0], [0.0, 0.0, 25.0]], "adsorbate": ["B -0.77 0.48 1.40", "F -1.28 1.70 1.07", "F 0.18 0.47 2.34", "F -1.73 -0.50 1.55"], "nearest_atoms_of_the_slab": ["O 0.00 0.00 0.00", "H -3.07 -0.38 0.38", "H -3.13 2.76 0.48", "H 0.10 -0.97 -0.04", "O -3.66 -0.09 -0.33", "O -1.11 1.65 -1.76", "Si 0.23 0.83 -1.45", "O -3.79 3.36 0.10", "O 1.49 1.80 -1.32", "O 0.34 -3.11 -0.37", "Si -3.67 -0.80 -1.77", "O -2.78 -2.15 -1.82"]}}, "orbital_levels_from_the_vacuum_eV": {"about": "A thin slab's edges differ from a thick crystal's, and may be those of either face. An empty level within 1.2 eV of the vacuum is left out.", "r²SCAN+rVV10": {"clean_slab_over_the_whole_zone": {"highest_filled": -8.31, "lowest_empty": -1.59}, "free_adsorbate": {"highest_filled": -10.54}, "with_the_adsorbate_on_the_mesh": {"highest_filled": -8.59, "lowest_empty": -1.94, "shares_of_those_on_the_adsorbate": [0.0, 0.02]}}, "HSE06": {"clean_slab_over_the_whole_zone": {"highest_filled": -9.17, "lowest_empty": -1.4}, "free_adsorbate": {"highest_filled": -11.84}, "with_the_adsorbate_on_the_mesh": {"highest_filled": -9.5, "lowest_empty": -1.72, "shares_of_those_on_the_adsorbate": [0.0, 0.03]}}}, "runs_below": "They are those on the slab with its adsorbate, and any that ran out of memory. The references' had like inputs, and are left out with their warnings. The first steps were stopped after six on purpose, which the DFT code can call a failure.", "run_times": ["relaxations with a learned potential, and not DFT (116 atoms): 11 s on one shared H100.", "search for poses with the learned potential PET-MAD-S 1.6.0 and D3 (116 atoms): 2,047 s on 16 vCPUs (AMD EPYC).", "r²SCAN+rVV10 first steps from several poses in the DFT code, 3 runs (116 atoms): 238 to 449 s each on 8 vCPUs (AMD EPYC, Intel Xeon).", "r²SCAN+rVV10 relaxation, 5 runs (116 atoms): 36 to 178 s each on 8 vCPUs (AMD EPYC).", "r²SCAN+rVV10 forces at displaced structures, for vibrations, in the DFT code (116 atoms): 837 s on 8 vCPUs (AMD EPYC).", "r²SCAN+rVV10 single point, 2 runs (116 atoms): 137 to 227 s each on 8 vCPUs (AMD EPYC).", "rev-vdW-DF2 and RPBE single points (116 atoms): 38 s on 8 vCPUs (AMD EPYC).", "HSE06 single point (116 atoms): 12 s on one H200.", "ωB97M-V single point (116 atoms): 19 s on one H200."]}